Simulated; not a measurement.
{"formula": "Pd2Se3", "space_group": "Cmcm", "property": "band gap under pressure", "method": {"name": "r²SCAN+rVV10, from cells of slightly less and more volume with the shape and atoms relaxed, at 0 K", "program": "dft", "known_error": "In our tests of r²SCAN on nine mostly stiff crystals without moments, the gap's dE/d ln V was on average 1.0 eV from the measured one and its dE/dP 7 meV per GPa, though a soft crystal's error per GPa can be many times that."}, "notes": ["Its molecules, chains or layers are only weakly bound to one another, so the modulus, and any slope per GPa, is rough."], "caution": "Some of these results are doubtful; see the notes after them.", "values": {"gap_slope_with_pressure_meV_per_GPa": -26.3, "gap_slope_with_log_volume_eV": 0.75, "least_direct_gap_slope_with_log_volume_eV": 2.6, "hydrostatic_bulk_modulus_GPa": 28.6}, "structure": {"cell": {"a": 6.091, "b": 12.762, "c": 5.851}, "sites": [["Pd", "8d", 0.25, 0.25, 0], ["Se", "4c", 0, 0.1435, 0.25], ["Se", "8g", 0.1949, 0.4011, 0.25]], "relaxed_in": "r²SCAN+rVV10", "starting_structure": "a calculated one from the Open Quantum Materials Database"}, "ground_state": {"method": "r²SCAN+rVV10", "program": "dft", "energy_above_hull_meV_per_atom": 27, "band_gap_eV": 0.31, "magnetic_order": "none"}, "notes_on_the_results": {"notes": ["With 1% less and more volume (steps of 0.01 in ln V), and the shape and atoms relaxed, the pressure changes by +0.30 and −0.27 GPa, which is a bulk modulus of 28.6 GPa. Each 1% of volume changes a by 0.02%, b by 0.77% and c by 0.21%.", "The r²SCAN+rVV10 gap changes by −7 meV when squeezed and by +8 meV when stretched, so dE/d ln V is 0.75 eV and dE/dP is −26.3 meV per GPa.", "The least direct gap changes by −27 meV when squeezed and by +25 meV when stretched, so its dE/d ln V is 2.60 eV and its dE/dP is −90.8 meV per GPa.", "A slope of under 1 eV in the volume is within the method's error, so even its sign is unsure.", "The remaining notes are on the crystal's structure and ground state.", "In r²SCAN+rVV10, a gap as narrow as this crystal's is often half the real one, or less."]}, "run_times": {"this_property": ["r²SCAN+rVV10 relaxation in a fixed cell, 8 runs (10 atoms, 200 k-points): from 9 s (1 step) to 19 s (4 steps) on 16 vCPUs (AMD EPYC), summing to 95 s.", "r²SCAN+rVV10 single point with band energies, 3 runs (10 atoms, bands at 37 k-points): from 19 s (96 k-points) to 19 s (90 k-points) on 4 vCPUs (AMD EPYC), summing to 57 s.", "Together these used 29 vCPU-minutes."]}}